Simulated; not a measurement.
{"formula": "Cs2KScF6", "space_group": "Fm-3m", "property": "effective masses", "method": {"name": "r²SCAN without spin–orbit coupling or phonons, as the bare bands' conductivity masses, averaged over each edge's carriers at 300 K", "program": "The DFT code and BoltzTraP2 26.3.1"}, "notes": ["The distance to the next band is the least at one k-point, among the states within 0.1 eV of the edge.", "The remaining notes are on the crystal's structure and ground state.", "The gap of a halide in r²SCAN is typically 25 to 35% too narrow, by our tests."], "caution": "Some of these results are doubtful; see the notes after them.", "structure": {"cell": {"a": 9.176}, "sites": [["Cs", "8c", 0.25, 0.25, 0.25], ["K", "4a", 0, 0, 0], ["Sc", "4b", 0.5, 0.5, 0.5], ["F", "24e", 0.2797, 0, 0]], "relaxed_in": "r²SCAN", "starting_structure": "a calculated one from the Materials Project"}, "values": {"electron_mass_mₑ": 12, "electron_density_of_states_mass_mₑ": 20, "effective_density_of_conduction_states_at_300_K_per_cm3": 2.2e+21, "conduction_bottom_at": "Γ", "distance_to_the_next_conduction_band_eV": 0.0, "hole_mass_mₑ": 15, "hole_density_of_states_mass_mₑ": 34, "effective_density_of_valence_states_at_300_K_per_cm3": 4.9e+21, "valence_top_at": "Γ", "distance_to_the_next_valence_band_eV": 0.0}, "ground_state": {"method": "r²SCAN", "program": "dft", "energy_above_hull_meV_per_atom": 0, "magnetic_order": "none"}, "notes_on_the_results": {"notes": ["Three bands meet at the conduction bottom, to within 5 meV.", "Three bands meet at the valence top, to within 5 meV."], "on_the_method": {"known_error": "We have no test on bands as narrow as its electrons' and holes', whose masses depend strongly on the functional, and whose real carriers often hop as small polarons."}}, "run_times": {"this_property": ["r²SCAN single point with band energies, 3 runs (10 atoms, 4×4×4 k-mesh): from 4 s (bands at 40 k-points) to 9 s (bands at 90 k-points) on 4 vCPUs, summing to 18 s.", "r²SCAN single point with band energies, 2 runs (10 atoms, 4×4×4 k-mesh, bands at 320 k-points): 8 to 14 s each on 16 vCPUs.", "BoltzTraP2, band interpolation and Boltzmann transport (10 atoms, 13 bands, 126 irreducible k-points): 8 s on 4 vCPUs (AMD EPYC).", "Together these used 7.6 vCPU-minutes."]}}